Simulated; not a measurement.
{"formula": "CuTiPSe5", "space_group": "P-1", "property": "point defect", "of": {"defect": "Ti on Cu's site", "site": ["Cu", "2i", 0.0355, 0.3471, 0.3714]}, "method": {"name": "HSE06 supercell at one k-point, with the atoms held where r²SCAN+rVV10 left them after a search in PBEsol, and corrected for its size", "program": "VASP 6.6.1, with our DFT code for the band gap and the permittivities, and pydefect 0.10.1 for the correction"}, "notes": ["Charges from +3 to +1 were calculated, in a supercell of 96 atoms whose images lie 11.4 Å apart. There, at one mean-value k-point, away from Γ, VASP relaxed 16 defect structures with PBEsol, and then, with r²SCAN+rVV10, the best at each charge that the defect held. A relaxation stops, often at its first step in the second functional, once it is predicted to gain under 4 meV more in the first or 8 meV in the second, and that gain is counted. One that runs out of steps may have up to 50 meV left. The size correction (after Kumagai and Oba) uses a static permittivity of 6.7 to 19.0 by axis, from our DFT code's perturbation theory with r²SCAN. That functional gives this crystal a direct gap of only 0.40 eV, so the permittivity is a rough one, from a coarse k-mesh that avoids the points of high symmetry. Of two sites it is on the one that is lowest at a charge of +3, by 0.10 eV in PBEsol. Its other charges were started only there, and on another site its levels may differ.", "Where Ti has a partly filled d or f shell, its levels are less sure, since its structures and spins come from semilocal functionals, and a hybrid too can misplace such a shell.", "Each charge's spin was chosen at a k-point that splits degenerate levels, and in PBEsol unless another came close there, so a higher one may be the true one. Only the nearest neighbours are listed, so longer bonds may be left out.", "The remaining notes are on the crystal's structure and ground state.", "r²SCAN+rVV10 puts Cu's and Ag's filled d levels too high, so such a compound's gap is typically 0.6 to 1.1 eV too narrow, and can close."], "caution": "Some of these results are doubtful; see the notes after them.", "structure": {"cell": {"a": 7.29, "b": 7.202, "c": 15.276, "alpha": 78.32, "beta": 89.96, "gamma": 76.75}, "sites": [["Cu", "2i", 0.0355, 0.3471, 0.3714], ["Cu", "2i", 0.447, 0.732, 0.8628], ["Ti", "2i", 0.2256, 0.4997, 0.4998], ["Ti", "2i", 0.2727, 0.5028, 0.9999], ["P", "2i", 0.0649, 0.2148, 0.1554], ["P", "2i", 0.4636, 0.6578, 0.6478], ["Se", "2i", 0.0088, 0.4596, 0.8848], ["Se", "2i", 0.0616, 0.2289, 0.529], ["Se", "2i", 0.0925, 0.0806, 0.2943], ["Se", "2i", 0.1534, 0.8667, 0.9257], ["Se", "2i", 0.2516, 0.5549, 0.3283], ["Se", "2i", 0.275, 0.4438, 0.6717], ["Se", "2i", 0.3191, 0.1395, 0.0716], ["Se", "2i", 0.4122, 0.8996, 0.7113], ["Se", "2i", 0.4393, 0.7597, 0.4997], ["Se", "2i", 0.4754, 0.612, 0.1003]], "relaxed_in": "r²SCAN+rVV10", "starting_structure": "a guess, made by putting other elements into another crystal's structure, and relaxing or resizing it with learned potentials"}, "values": {"host_band_gap_eV": 0.93, "stable_charges": [1, 0], "further_charges_may_be_stable": true, "transition_levels": [{"charges": "+1/0", "above_valence_band_eV": null, "below_conduction_band_eV": null}]}, "ground_state": {"method": "r²SCAN+rVV10", "program": "our DFT code", "energy_above_hull_meV_per_atom": 0, "magnetic_order": "none"}, "notes_on_the_results": {"notes": ["VASP then ran HSE06 on three of the defect's structures and on the perfect cell, with the atoms held. Those are the states that were stable in r²SCAN or might become so, with any other spin that lay lowest in PBEsol but that neither of the two could hold, and the hybrid hasn't tested any other charge. The valence-band top is the perfect cell's highest level, moved by r²SCAN's step from its k-point to the true top, and the gap of 0.9 eV is HSE06's by our DFT code.", "As the Fermi level rises through the gap, the defect's charge goes from +1 to 0. (+1/0) isn't settled: at a charge of 0, a further electron may well be held like the one before it, but this method can't show by how much. It isn't known whether the defect can turn negative.", "Counting from the valence-band top, the study from r²SCAN+rVV10's energies, in the same gap, has (+2/+1) at 0.01 eV; (+1/0) not settled.", "At a charge of +1, with two unpaired electrons and 83% of the atoms' spin on three Ti, it has 4 Se at 2.49 Å and 2 Ti at 3.01 Å, where Cu had 4 Se at 2.38 to 2.42 Å and 2 Ti at 2.93 Å, and lies 0.6 Å off the site."], "on_the_method": {"known_error": "This sort of defect wasn't checked systematically, but donors' levels deeper than 0.1 eV were 0.3 eV from measured ones on average, and anion vacancies' 0.5 eV."}}, "run_times": {"this_property": ["Our DFT code, r²SCAN single point, 2 runs (32 atoms): 12 s (16 k-points) and 31 s (60 k-points) on 16 vCPUs (AMD EPYC).", "Our DFT code, r²SCAN single point with band energies, 3 runs (32 atoms): from 21 s (24 k-points, bands at 4 k-points) to 87 s (36 k-points, bands at 134 k-points) on 16 vCPUs, summing to 2.4 min.", "Our DFT code, HSE06 single point with band energies (32 atoms, 12 k-points, bands at 2 k-points): 5.8 min on 32 vCPUs (Intel Xeon).", "Our DFT code, HSE06 single point (32 atoms, 12 k-points): 4.2 min on 32 vCPUs (Intel Xeon).", "Our DFT code, r²SCAN DFPT permittivity and Born charges with their ground state (32 atoms, 12 k-points): 32 min on 16 vCPUs (AMD EPYC).", "Our DFT code, r²SCAN DFPT Γ-point phonons with their ground state (32 atoms, 12 k-points): 2.6 min on 16 vCPUs (AMD EPYC).", "pydefect, finite-size charge corrections, 22 runs: 2 to 3 s each on 4 vCPUs, summing to 47 s.", "Its runs, timed or not, include those on the perfect crystal, and the semilocal search for the defect's structures."]}}